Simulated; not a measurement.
{"formula": "Tl3AsCl6", "space_group": "P2_1/c", "property": "electric field gradients and quadrupole couplings", "method": {"name": "r²SCAN+rVV10", "program": "dft", "known_error": "In our tests on 74 crystals, 83 quadrupole couplings of various elements lay typically 10% from the measured ones, and within 25% four times in five, though small ones can be far off."}, "notes": ["The gradients are for atoms at rest. Vzz is the tensor's principal value of largest size. A coupling is the size of eQVzz/h, for the isotope's tabulated quadrupole moment Q (Stone, IAEA, INDC(NDS)-0833, 2021). A site's number counts its element's sites in the structure's order.", "Spin–orbit coupling is left out, which can move the gradients at and beside Tl. In our tests it moved some heavy elements' by next to nothing, and Bi's in Bi₂Se₃ by over half.", "We haven't compared a gradient at Tl1 and Tl2 with measurement, so the known error doesn't cover it.", "The remaining notes are on the crystal's structure and ground state.", "Without spin–orbit coupling, the gap in r²SCAN+rVV10 of a halide of Tl or Pb is typically about 10% too narrow.", "With spin–orbit coupling a gap in r²SCAN+rVV10 is usually too narrow, so it needn't be nearer the real one than the gap without."], "caution": "Some of these results are doubtful; see the notes after them.", "values": {"sites": {"Tl1": {"Vzz_1e21_V_per_m2": 5.78, "asymmetry": 0.57}, "Tl2": {"Vzz_1e21_V_per_m2": -3.23, "asymmetry": 0.92}, "As": {"Vzz_1e21_V_per_m2": -0.81, "asymmetry": 0.28, "isotope": "75As", "quadrupole_coupling_size_MHz": 6.06, "highest_NQR_line_MHz": 3.07}, "Cl1": {"Vzz_1e21_V_per_m2": 12.5, "asymmetry": 0.14, "Vzz_axis": "towards a neighbouring As", "isotope": "35Cl", "quadrupole_coupling_size_MHz": 24.6, "highest_NQR_line_MHz": 12.3}, "Cl2": {"Vzz_1e21_V_per_m2": 14.0, "asymmetry": 0.12, "Vzz_axis": "towards a neighbouring As", "isotope": "35Cl", "quadrupole_coupling_size_MHz": 27.6, "highest_NQR_line_MHz": 13.8}, "Cl3": {"Vzz_1e21_V_per_m2": 12.1, "asymmetry": 0.31, "Vzz_axis": "towards a neighbouring As", "isotope": "35Cl", "quadrupole_coupling_size_MHz": 23.9, "highest_NQR_line_MHz": 12.1}}}, "structure": {"cell": {"a": 6.837, "b": 8.116, "c": 12.054, "beta": 120.29}, "sites": [["Tl", "2a", 0, 0, 0], ["Tl", "4e", 0.1999, 0.0882, 0.7507], ["As", "2d", 0.5, 0, 0.5], ["Cl", "4e", 0.1524, 0.1524, 0.4617], ["Cl", "4e", 0.2929, 0.7305, 0.4352], ["Cl", "4e", 0.3987, 0.0519, 0.2728]], "relaxed_in": "r²SCAN+rVV10", "starting_structure": "a calculated one from the Alexandria database"}, "ground_state": {"method": "r²SCAN+rVV10", "program": "dft", "energy_above_hull_meV_per_atom": 34, "magnetic_order": "none"}, "notes_on_the_results": {"notes": ["By Löwdin's projections, Cl1's p orbital along the axis of Vzz holds 1.64 electrons, and the two across it 1.87 each on average; Cl2's p orbital along the axis of Vzz holds 1.62 electrons, and the two across it 1.89 each on average; Cl3's p orbital along the axis of Vzz holds 1.64 electrons, and the two across it 1.87 each on average. These counts move charge from anions to cations, so they compare only between sites with like neighbours, and to about 0.03 electron. In our tests such counts followed large changes of a gradient, but not always those of about 10%.", "Where the asymmetry is near 1, Vzz's sign and axis say little.", "The remaining notes are on the crystal's structure and ground state.", "Another structure of this formula, one built by analogy with a form of Tl₃BiCl₆, in space group P4_2/m, lies 31 meV per atom below the crystal."]}, "run_times": {"this_property": ["r²SCAN+rVV10 single point with electric field gradients (20 atoms, 72 k-points): 14 s on 16 vCPUs (AMD EPYC).", "r²SCAN+rVV10 single point (20 atoms, 72 k-points): 22 s on 16 vCPUs (Intel Xeon).", "Together these used 9.6 vCPU-minutes."]}}